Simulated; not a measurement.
{"formula": "CuAuSi", "space_group": "F-43m", "property": "Mössbauer parameters", "of": {"nucleus": "197Au"}, "method": {"name": "r²SCAN", "program": "dft", "known_error": "In our tests on ten salts, and no alloy, its splittings missed the measured ones by 0.4 mm/s on average, and by as much where they were small."}, "notes": ["The parameters are for atoms at rest. They are calculated with harder PAW data than usual. Velocities are for the γ ray of 77.3 keV.", "The line was fitted to shifts from −1.47 to +2.45 mm/s, so one outside that range may be further off.", "The values leave out spin–orbit coupling."], "values": {"sites": {"Au": {"isomer_shift_mm_per_s": null, "quadrupole_splitting_mm_per_s": 0}}}, "structure": {"cell": {"a": 5.744}, "sites": [["Cu", "4a", 0, 0, 0], ["Au", "4b", 0.5, 0.5, 0.5], ["Si", "4c", 0.25, 0.25, 0.25]], "relaxed_in": "r²SCAN", "starting_structure": "a calculated one from the Open Quantum Materials Database"}, "ground_state": {"method": "r²SCAN", "program": "dft", "energy_above_hull_meV_per_atom": 73, "magnetic_order": "none"}, "notes_on_the_results": {"notes": ["At Au the isomer shift comes out as +3.61 mm/s.", "By Löwdin's projections, Au's d orbitals hold 9.57 electrons. These counts move charge from anions to cations, so they compare only between sites with like neighbours, and to about 0.03 electron.", "The isomer shift is against a source in Pt, from the density at the nucleus by a straight line that is fitted to the measured shifts of 12 sites. It misses those by nearly a fifth of their range, so the shift isn't given as a value."]}, "run_times": {"this_property": ["r²SCAN single point with electric field gradients, 2 runs (3 atoms, 800 eV cutoff): 29 s (20×20×20 k-mesh) and 62 s (28×28×28 k-mesh) on 4 vCPUs (Intel Xeon).", "r²SCAN single point (3 atoms, 16×16×16 k-mesh): 16 s on 4 vCPUs (Intel Xeon).", "Together these used 7.1 vCPU-minutes."]}}